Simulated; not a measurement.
{"formula": "CrCoIrAl", "space_group": "F-43m", "property": "plasma frequency and Fermi velocity", "method": {"name": "r²SCAN", "program": "The DFT code and BoltzTraP2 26.3.1", "known_error": "In our tests on 28 metals, its plasma frequencies missed the measured ones by 13% in the median and were mostly too high, most of all in the magnets Fe and FeSn, at 1.7 and 2.6 times the measured."}, "notes": ["BoltzTraP2 interpolated the bands from 328 irreducible k-points. The sums over the Fermi surface are at 300 K, without spin–orbit coupling. The plasma frequency is Drude's, unscreened. All electrons are taken to have one mean free path λ, which isn't calculated. Correlations that make electrons heavier are left out.", "These are the figures of the magnetic order that is given, and can change much with that order.", "The remaining notes are on the crystal's structure and ground state.", "r²SCAN puts the magnetic metals Cr, Fe and Co too low in energy beside many of their compounds, so one that has been made can seem unstable, most of all where that element is among its competing phases.", "r²SCAN can give a metal moments that are too large, or that the real one lacks, and can choose the wrong order."], "caution": "The crystal's structure or ground state is in some doubt; see the notes after the results.", "structure": {"cell": {"a": 5.876}, "sites": [["Cr", "4a", 0, 0, 0], ["Co", "4c", 0.25, 0.25, 0.25], ["Ir", "4d", 0.75, 0.75, 0.75], ["Al", "4b", 0.5, 0.5, 0.5]], "relaxed_in": "r²SCAN", "starting_structure": "a calculated one from the Open Quantum Materials Database"}, "values": {"plasma_frequency_eV": 2.28, "rms_fermi_velocity_1e5_m_per_s": 2.83, "resistivity_times_mean_free_path_1e-16_ohm_m2": 28.7, "spin_polarisation_of_current_percent": 100}, "ground_state": {"method": "r²SCAN", "program": "dft", "energy_above_hull_meV_per_atom": 72, "magnetic_order": "ferromagnetic", "kind_of_order_is_decided_in_this_method": false}, "notes_on_the_results": {"notes": ["The mean plasma frequency is 2.28 eV for the majority spin and 0.08 eV for the minority spin, which add in squares. In these sums the two spins have 0.31 and 0.00 states per eV and atom. With one relaxation time, the current's spin polarisation is 100%, in favour of the majority spin.", "The remaining notes are on the crystal's structure and ground state.", "The magnetic order is undecided, since the lowest states are too close to rank with confidence."]}, "run_times": {"this_property": ["r²SCAN single point with band energies, 5 runs (4 atoms, 16×16×16 k-mesh, spin-polarised): from 30 s (bands at 56 k-points) to 52 s (bands at 320 k-points) on 4 vCPUs (Intel Xeon), summing to 3.3 min.", "BoltzTraP2, band interpolation and Boltzmann transport, 3 runs (4 atoms): from 5 s (5 bands, 56 irreducible k-points) to 6 s (6 bands, 328 irreducible k-points) on 4 vCPUs (AMD EPYC), summing to 16 s.", "Together these used 14 vCPU-minutes."]}}